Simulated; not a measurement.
{"formula": "CaLaFeSnO6", "space_group": "Pc", "property": "electronic permittivity and Born charges", "method": {"name": "HSE06 perturbation theory, with the ions held, on the structure from r²SCAN+U (U = 2.5 eV on Fe), in its magnetic order", "program": "dft", "known_error": "In our tests of HSE06 on 15 magnetic insulators, beside four in which it gave no value or didn't finish, the electronic permittivity was typically 6% from the measured one, and no crystal's mean error was much over 10%, except in two compounds of Eu, whose values were 20 and 51% too high."}, "notes": ["The indices and the reflectance, at normal incidence, hold well below the gap and above the vibrations, and the polarisability is by Clausius and Mossotti's relation. A single permittivity is a mean over directions, and the single index and the reflectance follow from the mean electronic permittivity. The principal indices are listed lowest first, and the birefringence is their spread.", "Tensors have x along a and y in the plane of a and b, and a Born tensor is that of the atom at its site's listed position, with a row for each direction of the field. An element's sites are numbered in the structure's order.", "The structure's stability wasn't tested in HSE06.", "The values leave out spin–orbit coupling.", "The remaining notes are on the crystal's structure and ground state.", "In our tests on oxides, the gap in r²SCAN with a U missed measured ones by 0.5 eV on average, and was about as often too wide as too narrow.", "r²SCAN+U can choose the wrong magnetic order, or give one to a crystal that really has none."], "structure": {"cell": {"a": 5.551, "b": 5.66, "c": 9.651, "beta": 124.93}, "sites": [["Ca", "2a", 0, 0.2006, 0], ["La", "2a", 0.477, 0.2898, 0.4995], ["Fe", "2a", 0.2374, 0.2495, 0.7507], ["Sn", "2a", 0.7356, 0.2498, 0.2487], ["O", "2a", 0.0765, 0.0383, 0.296], ["O", "2a", 0.3889, 0.4566, 0.2002], ["O", "2a", 0.48, 0.0425, 0.7035], ["O", "2a", 0.5799, 0.2753, 0.9974], ["O", "2a", 0.9038, 0.2201, 0.5017], ["O", "2a", 0.9914, 0.4534, 0.7988]], "relaxed_in": "r²SCAN+U (U = 2.5 eV on Fe)", "starting_structure": "a calculated one from the Materials Project"}, "values": {"electronic_permittivity": 4.42, "refractive_index": 2.1, "principal_refractive_indices": [2.093, 2.106, 2.109], "birefringence": 0.016, "reflectance_below_the_gap": 0.126, "electronic_polarisability_Å3_per_formula_unit": 15.8, "electronic_permittivity_tensor": [[4.45, 0, 0], [0, 4.44, 0], [0, 0, 4.38]], "born_charges_e": [{"site": "Ca", "mean": 2.44, "tensor": [[2.49, 0.13, -0.02], [0.08, 2.45, -0.02], [0.01, -0.03, 2.38]]}, {"site": "La", "mean": 4.15, "tensor": [[4.3, 0.26, -0.04], [0.3, 4.12, -0.02], [0.02, -0.06, 4.03]]}, {"site": "Fe", "mean": 3.98, "tensor": [[3.98, 0.18, -0.25], [-0.05, 3.99, 0.1], [0.12, 0.09, 3.97]]}, {"site": "Sn", "mean": 4.46, "tensor": [[4.43, 0.24, 0.34], [-0.11, 4.49, -0.07], [-0.2, -0.12, 4.46]]}, {"site": "O1", "mean": -2.54, "tensor": [[-2.59, 0.51, -0.16], [0.55, -2.91, -0.39], [-0.16, -0.39, -2.13]]}, {"site": "O2", "mean": -2.47, "tensor": [[-2.58, 0.54, 0.27], [0.55, -2.72, 0.07], [0.3, 0.07, -2.1]]}, {"site": "O3", "mean": -2.54, "tensor": [[-2.71, 0.51, 0.24], [0.56, -2.79, 0.28], [0.28, 0.32, -2.12]]}, {"site": "O4", "mean": -2.47, "tensor": [[-1.94, 0.12, -0.1], [0.18, -2.26, -0.04], [-0.09, -0.03, -3.21]]}, {"site": "O5", "mean": -2.55, "tensor": [[-2.69, 0.15, -0.08], [0.2, -1.75, -0.03], [-0.09, -0.03, -3.2]]}, {"site": "O6", "mean": -2.47, "tensor": [[-2.71, 0.57, -0.21], [0.56, -2.61, -0.17], [-0.19, -0.14, -2.09]]}]}, "ground_state": {"method": "r²SCAN+U", "program": "dft", "energy_above_hull_meV_per_atom": 30, "magnetic_order": "antiferromagnetic"}, "run_times": {"this_property": ["HSE06 single point (40 atoms, 12 k-points, spin-polarised): 2.0 min on 16 vCPUs (AMD EPYC).", "HSE06 DFPT permittivity and Born charges with their ground state (40 atoms, 12 k-points, further k-points of its own for the field's response, spin-polarised): 11 min on 32 vCPUs (AMD EPYC).", "Together these used 6.3 vCPU-hours."]}}